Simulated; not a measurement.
{"formula": "NaBO2", "space_group": "R-3c", "property": "relaxed structure and ground state", "method": {"name": "revPBE", "program": "dft", "in_general": "The crystal is relaxed with density functional theory in a plane-wave PAW code, using revPBE, a GGA functional, with spin. DFT starts from a learned potential's guess (PET-MAD or PET-OMat) where that lies near the starting structure, and from the starting structure too where the guess goes far. A few collinear magnetic orders are tried wherever a moment survives, and the relaxation keeps the starting symmetry unless such an order lowers it. All this is at 0 K, for perfectly ordered crystals, without zero-point energy, spin–orbit coupling, a Hubbard U or long-range dispersion forces."}, "values": {"volume_Å3_per_atom": 12.11, "density_g_per_cm3": 2.26, "formation_energy_eV_per_atom": -2.157, "band_gap_eV": 4.11, "least_direct_gap_eV": 4.11, "magnetic_order": "none"}, "structure": {"cell": {"a": 12.113, "c": 6.861}, "sites": [["Na", "18e", 0.4369, 0, 0.25], ["B", "18e", 0.1201, 0, 0.25], ["O", "18e", 0.2292, 0, 0.25], ["O", "18e", 0.8844, 0, 0.25]], "relaxed_in": "revPBE", "starting_structure": "a calculated one from the Materials Project", "before_relaxation": {"space_group": "R-3c", "cell": {"a": 11.839, "c": 6.311}, "sites": [["Na", "18e", 0.4368, 0, 0.25], ["B", "18e", 0.1218, 0, 0.25], ["O", "18e", 0.2323, 0, 0.25], ["O", "18e", 0.8832, 0, 0.25]]}}, "notes_on_the_results": {"notes": ["Relaxed NaBO₂: space group R-3c, 24 atoms in the primitive cell, 12.11 Å³ per atom, 2.26 g/cm³", "Neighbours: Na has 7 O at 2.52 to 2.67 Å. B has 3 O (1 at 1.32 and 2 at 1.43 Å). O1 has 1 B at 1.32 Å and 5 Na (1 at 2.52, 2 at 2.61 and 2 at 2.67 Å). O2 has 2 B at 1.43 Å (124° apart) and 2 Na at 2.56 Å. The shortest Na–B distance is 2.92 Å and Na–Na 3.15 Å.", "Formation energy: −2.157 eV per atom, from bcc Na (space group Im-3m), α-rhombohedral B (space group R-3m) and O₂ molecules.", "Magnetism: no moments survive from a start with parallel spins.", "Band gap (revPBE): 4.11 eV, direct, at Γ."]}, "run_times": {"this_calculation": ["The learned potential PET-MAD, first guess at the structure, which DFT may not use (24 atoms): 12 s on 4 vCPUs (Intel Xeon).", "revPBE single point, 2 runs (24 atoms): 8 s (54 k-points, spin-polarised) and 9 s (135 k-points) on 4 vCPUs (AMD EPYC).", "revPBE relaxation, 2 runs (24 atoms): 6 s (32 k-points, 2 steps) and 11 s (54 k-points, 9 steps) on 4 vCPUs (AMD EPYC).", "revPBE single point with band energies, 2 runs (24 atoms, 32 k-points): 5 s (bands at 3 k-points) and 9 s (bands at 32 k-points) on 4 vCPUs (AMD EPYC).", "Together these used 4.0 vCPU-minutes."]}}